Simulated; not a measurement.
{"fragment": "SiH", "formula": "SiH", "face": "tetragonal MoSi₂(110)", "about": "Part of a network of reactions for the thermal atomic layer deposition of MoSi2 on itself. The slab was cut from the crystal at rev-vdW-DF2's lattice (a = 3.215, c = 7.867 Å), and is 6.8 Å thick, with its lowest 50% of atoms held and Mo and Si outermost. In rev-vdW-DF2 its surface energy is 8% above that of the lowest face that was tried, (112), at chemical potentials midway between those of the film's equilibria with its two neighbouring solids. In rev-vdW-DF2's tests of this slab with Cl, CO and an adatom, a finer k-mesh than the energies' moved an energy of adsorption by up to 0.005 eV (0.2%), a wider cell (where the site was the same) by 0.007 eV (0.3%), and more held layers by 0.04 eV (2.1%), where the percentages are of those energies' mean size. The film is taken to be this form of the crystal, though it may grow in another, or be amorphous.", "method": "Plane-wave PAW DFT. rev-vdW-DF2 made the structures and vibrations, from starts that learned potentials proposed, and r²SCAN+rVV10, optB88-vdW and RPBE are single points on those structures. optB88-vdW is close kin to rev-vdW-DF2, so their agreement shows little, and RPBE has no dispersion, so it binds large fragments too weakly. A star marks what is adsorbed. Each fragment is alone in its cell on a clean face, where a film that grows is crowded and rough. Energies are electronic, with no zero-point energy unless they say so. The slab is Mo28Si56, with its lowest 42 atoms held, in a cell of 1.25 nm² by 22.5 Å, with a dipole correction. Its k-mesh is 2×2 shifted for structures and 3×3 for energies, which are extrapolated from a Gaussian smearing of 0.2 eV. Each energy had a search for lower electronic states. rev-vdW-DF2's also tested for a magnet, and the other methods have spin only where it found one. Free molecules and solids were relaxed in rev-vdW-DF2 too, in cells and meshes of their own, and each method has one cutoff for them and the slab. Atoms count as bonded within 1.22 times the sum of their covalent radii plus 0.1 Å, and hollows of different stacking aren't told apart. Wavenumbers are with the slab held still, so by the reduced mass the stretch of a bond to one of its atoms is too low, by up to about half where that atom is much the lighter.", "search": "The learned potential PET-MAD relaxed 32 starts, which were made by docking it at random sites. It then tried 16 changes to the lowest. Another learned potential relaxed 48 more starts. DFT relaxed 5 of the proposed structures.", "known_errors": ["Against 9 binding energies of H, O and small molecules on Ru, Rh and Ir, derived from measurements, the mean absolute error was 0.33 eV (29% of the mean size) in rev-vdW-DF2, 0.49 (43%) in r²SCAN+rVV10, 0.33 (29%) in optB88-vdW and 0.29 (25%) in RPBE. In rev-vdW-DF2, all of them were too strong. RPBE's error is mostly that of NH₃ and two alkanes, which it binds too weakly or not at all. In rev-vdW-DF2, 7 differences between them of over 0.2 eV (0.61 on average) were 25% off, and 100% had the right sign. So rev-vdW-DF2 missed our pass mark (0.2 eV and 25%, with differences under 50% off and 85% right in sign). Trends between faces are barely tested. No measured case had a halogen, a precursor or a large ligand, or was on Mo or a compound.", "A random 75 early fragments were searched again, about three times as hard and from another seed. In rev-vdW-DF2 that found a state over 0.1 eV lower (3% of a mean formation energy) in 6 of them, by at most 0.8 eV. The larger ones among them had had about 50 to 65 starts on PET-MAD, where later ones have 112."], "formation_energy_eV": {"reaction": "SiH4(g) → SiH* + 1.5 H2(g)", "rev-vdW-DF2": -0.74, "r²SCAN+rVV10": -0.78, "optB88-vdW": -0.62, "RPBE": -0.41, "range": "0.37 eV, 58% of their mean size (0.16 eV without RPBE)", "signs": "agree"}, "in_rev-vdW-DF2": {"bonded": "Si to 2 Mo and 2 Si", "bonds_to_the_slab_Å": {"Si1–Si(s)": [2.26, 2.26], "Si1–Mo(s)": [2.86, 2.86]}, "own_bonds_Å": {"Si1–H2": 1.5}, "bader_charge_e": -0.29, "bader_charges_e": {"Si1": 0.32, "H2": -0.61}, "work_function_eV": {"clean": 4.45, "with_it": 4.48}, "d_band_centre_of_the_bonded_atoms_when_clean_eV": -0.11, "largest_move_of_a_slab_atom_Å": 0.22, "wavenumbers_cm-1": "91 284 370 391 456 2100", "poses_and_their_eV_above_it_on_the_structures_mesh": [["Si to 2 Mo and 2 Si", 0.0], ["Si to 1 Mo and 2 Si; H to 1 Mo", 0.11], ["Si to 2 Mo and 2 Si; H to 1 Mo", 0.17], ["Si to 2 Mo and 2 Si", 0.25]], "structure_Å": "Si1 0.00 0.00 1.70; H2 0.00 0.00 3.20; Si(s) 1.46 -0.28 -0.01; Si(s) -1.46 0.28 -0.01; Mo(s) -0.43 -2.23 -0.04; Mo(s) 0.43 2.23 -0.04"}, "run_times": ["a search for a fragment's poses with the learned potential PET-MAD (86 atoms): 129 s on 16 vCPUs (Intel Xeon).", "relaxations with a learned potential, and not DFT (86 atoms): 8 s on one shared H100.", "rev-vdW-DF2 relaxation of a slab, 6 runs (84 to 86 atoms): 23 to 130 s each on 16 vCPUs (AMD EPYC, Intel Xeon).", "rev-vdW-DF2 single point on a slab, with a search for lower electronic states, 3 runs (84 to 86 atoms): 35 to 324 s each on 16 vCPUs (AMD EPYC, Intel Xeon).", "r²SCAN+rVV10 single point on a slab, with a search for lower electronic states, 2 runs (84 to 86 atoms): 92 to 251 s each on 16 vCPUs (AMD EPYC, Intel Xeon).", "optB88-vdW single point on a slab, with a search for lower electronic states, 2 runs (84 to 86 atoms): 27 to 63 s each on 16 vCPUs (AMD EPYC, Intel Xeon).", "RPBE single point on a slab, with a search for lower electronic states, 2 runs (84 to 86 atoms): 40 to 101 s each on 16 vCPUs (AMD EPYC, Intel Xeon).", "rev-vdW-DF2 force constants of an adsorbate by finite differences in the DFT code (86 atoms): 268 s on 16 vCPUs (Intel Xeon)."]}